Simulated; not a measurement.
{"what": "The least recoil energy that knocks SiBr off a surface, as in sputtering and in the ion step of plasma atomic layer etching", "surface": "Si(111), with one H on each top Si atom, then modified (H replaced by Br: 6 in the cell, or 5.2 per nm²)", "kick": "It's given to the group SiBr, led by its Si, along the outward normal. All its atoms get the same velocity, whereas a real collision usually hits one. Of a recoil of the Si alone, only 26% would be the motion of the group as a whole, so its threshold could be quite different.", "series": "Other records change the material, its ending, the modifier, its coverage, the kicked atoms or the angle.", "method": "Born–Oppenheimer molecular dynamics in plane-wave PAW DFT, with r²SCAN in VASP, a cutoff of 400 eV and no dipole correction. It has a shifted 2×2 mesh, Gaussian smearing of 0.08 eV, whose free energy it follows, and the PAW files Br, H and Si.", "search": "The kicked atoms are given one common velocity, and the rest start still, at 0 K. Velocity Verlet moves them on VASP's forces, with no thermostat and a time step that keeps each move under about 0.1 Å. As bonds stretch, the electrons are solved again from spin-polarised starts, and a lower state is taken. A trial near the threshold then goes back to about where that state became the lower. The energy that it still gains is added to the outward motion of the kicked atoms and their ligands. A trial ends once the leading atom has turned back, or has come clear, with whatever it carries, by 2.5 Å more than the covalent radii's sum and at least 4 Å, or by 0.8 Å less once it's over the whole slab and pulled by under 0.2 eV/Å. One that does neither in 1.6 ps or 700 steps, or that nears the slab's next image, counts as not leaving. One that is clear counts as leaving if it has energy to spare. That is its kinetic energy along the normal, less the binding that remains and the numerical drift of the total energy, of which a hot molecule, or one with atoms that weren't kicked, is charged only its rise's share. The binding comes from the slab and the fragment calculated apart, each neutral and as it stands. Kicks are tried until one that takes it off and one that doesn't lie within 6%. That assumes that a stronger kick never does less, which can fail where the atom runs into others or can take them with it. Where that seemed likely, a weaker kick was tried too.", "limits": "This is one site and one direction, and counts only the first flight. What leaves is taken to be neutral, and the electrons stay in their lowest state that was found. Their total spin is free to change, which a real flight may be too quick for, and would then cost more. There are no vibrations, which would spread the threshold, and no spin–orbit coupling, which would lower it for a heavy open-shell atom. It isn't the ion energy at which sputtering begins, since an ion passes on only part of its energy, and that has to be turned outwards.", "check_against_measurements": "Three thresholds in r²SCAN were checked against electron-beam damage. A threshold's largest part is the energy to free an atom, which was checked by 24 elements' cohesive energies, without zero-point or spin–orbit terms. In r²SCAN those are a mean of 0.36 eV (6%) off, and the differences between elements 0.51 eV (25%), of which 94% have the right sign. The three thresholds meet the marks that were set beforehand, but those differences miss theirs, of 20%, so a comparison between elemental solids is rough. Si's own cohesive energy is 4.67 eV, 0.2% over its sublimation enthalpy at 298 K (CODATA, 1989). Its bonds to other elements weren't checked.", "slab": "Br₆H₁₂Si₅₄, over 115 Å². The slab was cut from the bulk crystal, with 3 bilayers and an H-capped back. The lowest bilayer and its H are held. The modified layer is the lowest, in r²SCAN+rVV10 in our DFT code, of those that learned potentials proposed after 8,543 trial structures. A plasma leaves a layer that is less ordered, and often thicker. Its lattice is r²SCAN+rVV10's, from our DFT code. Its free atoms were relaxed in r²SCAN in VASP, to a largest force of 0.04 eV/Å.", "threshold_in_r²SCAN": {"eV": 16.0, "between_eV": [15.54, 16.42], "found": "as the middle of those two kicks, to within 2.8%", "the_Si_leaves_just_above_it_as": "Si"}, "doubts": ["Some of these results are doubtful; see the notes after them."], "the_kicked_atoms": {"about": "In r²SCAN, before the kick. Bonds are judged by distance, up to 1.25 times the covalent radii's sum, but none is counted between a compound's cations, and only one for an H on a non-metal. Bader's charges scatter by about 0.1 e between like atoms, and divide a bond between the host's own atoms unreliably.", "kicked_mass_Da": 108.0, "depth_of_the_Si_under_the_highest_atom_Å": 2.23, "bonds_to_the_rest_Å": {"Si–Si": [2.34, 2.35, 2.35]}, "bonds_within_the_group_Å": {"Si–Br": [2.24]}, "Bader_charges_e": {"the_kicked_Si": 0.55, "the_whole_group": -0.1, "mean_of_the_atoms_that_hold_it": {"Si": 0.0}}, "the_slab's_gap_on_these_k_points_eV": 1.39}, "frozen_removal_energy": {"about": "The energy to take the kicked atoms far away with every atom frozen, theirs and the slab's, as single points on the r²SCAN structure. The slab and the free atoms are each neutral, and each the lowest that a few starting spins led to. The other methods start from r²SCAN's electronic states, and only rVV10 has long-range dispersion. Nothing relaxes, so it's more than a desorption energy.", "eV": {"r²SCAN": 6.15, "r²SCAN+rVV10": 6.46, "PBEsol": 5.98, "RPBE": 5.06, "HSE06": 6.23}, "the_methods": "agree that it costs energy", "spread_eV": 1.4, "spread_%_of_r²SCAN's": 22.7, "moments_in_r²SCAN_μB": {"free SiBr": 1, "the slab that is left": 0.0}, "note": "A level of the slab's is partly filled, by the smearing or at only some k-points, so its moment isn't an isolated vacancy's."}, "trials_in_r²SCAN": [{"kick_eV": 8.911, "outcome": "the Si turned back", "kicked_atoms_that_tore_off_the_Si": ["Br"], "after_fs": 89, "steps_calculated": 41, "highest_rise_of_the_group's_centre_Å": 2.4, "gained_by_changes_of_spin_state_eV": 0.01, "drift_of_the_total_energy_%_of_the_kick": 0.5}, {"kick_eV": 11.14, "outcome": "the Si turned back", "kicked_atoms_that_tore_off_the_Si": ["Br"], "after_fs": 83, "steps_calculated": 41, "highest_rise_of_the_group's_centre_Å": 2.64, "gained_by_changes_of_spin_state_eV": 0.02, "drift_of_the_total_energy_%_of_the_kick": 0.4}, {"kick_eV": 13.93, "outcome": "the Si turned back", "kicked_atoms_that_tore_off_the_Si": ["Br"], "after_fs": 80, "steps_calculated": 44, "highest_rise_of_the_group's_centre_Å": 3.0, "gained_by_changes_of_spin_state_eV": 0.02, "drift_of_the_total_energy_%_of_the_kick": 0.3}, {"kick_eV": 15.54, "outcome": "the Si turned back", "kicked_atoms_that_tore_off_the_Si": ["Br"], "others_that_flew_clear_and_were_taken_out": ["Br, with 6.02 eV along the normal"], "after_fs": 105, "steps_calculated": 53, "highest_rise_of_the_group's_centre_Å": 3.56, "gained_by_changes_of_spin_state_eV": 0.01, "drift_of_the_total_energy_%_of_the_kick": 0.4}, {"kick_eV": 16.42, "outcome": "Si leaves", "kicked_atoms_that_tore_off_the_Si": ["Br"], "others_that_flew_clear_and_were_taken_out": ["Br, with 4.93 eV along the normal"], "after_fs": 159, "steps_calculated": 79, "highest_rise_of_the_group's_centre_Å": 4.15, "kinetic_energy_along_the_normal_eV": 0.46, "binding_that_remains_eV": 0.19, "spare_eV": 0.19, "gained_by_changes_of_spin_state_eV": 0.03, "drift_of_the_total_energy_%_of_the_kick": 0.5}, {"kick_eV": 17.34, "outcome": "SiBr leaves", "after_fs": 110, "steps_calculated": 74, "highest_rise_of_the_group's_centre_Å": 4.77, "kinetic_energy_along_the_normal_eV": 7.64, "binding_that_remains_eV": 0.28, "spare_eV": 7.28, "gained_by_changes_of_spin_state_eV": 0.02, "drift_of_the_total_energy_%_of_the_kick": 0.5}, {"kick_eV": 21.59, "outcome": "SiBr leaves", "after_fs": 82, "steps_calculated": 64, "highest_rise_of_the_group's_centre_Å": 4.37, "kinetic_energy_along_the_normal_eV": 13.39, "binding_that_remains_eV": 0.23, "spare_eV": 13.08, "gained_by_changes_of_spin_state_eV": 0.03, "drift_of_the_total_energy_%_of_the_kick": 0.3}], "the_slowest_flight_that_left": {"about": "In r²SCAN, after the kick of 16.42 eV. The rise, the kinetic energy and the pull are along the normal, for the centre of mass of the kicked atoms with any ligands that hung on them, less any that have broken away. Their moment is that within the PAW spheres, which hold only part of it.", "columns": ["fs", "rise_Å", "kinetic_energy_eV", "the_cell's_potential_energy_eV", "pull_back_eV_per_Å", "moment_μB"], "rows": [[9.63, 0.52, 15.55, 0.84, 3.19, 0.0], [19.78, 1.03, 13.46, 2.56, 4.51, 0.0], [30.3, 1.53, 11.27, 4.22, 4.01, 0.0], [41.35, 2.0, 9.74, 5.53, 2.55, 0.0], [54.94, 2.55, 8.55, 6.66, 2.04, 0.0], [67.28, 3.02, 7.61, 7.67, 2.03, 0.15], [82.49, 3.56, 6.6, 8.99, 1.61, 0.09], [95.69, 4.0, 6.01, 9.83, 1.02, 0.02]], "hardest_pull_eV_per_Å": 4.57, "at_a_rise_of_Å": 1.12, "as_Si_comes_clear": {"angle_from_the_normal_deg": 5, "kinetic_energy_of_its_sideways_motion_eV": 0.0, "kinetic_energy_of_the_slab_eV": 1.26, "largest_move_of_an_atom_of_the_slab_Å": 0.17}}, "tests_of_the_method": {"The frozen removal energy in r²SCAN on a Γ-centred 3×3 mesh": {"eV": 6.16, "difference_eV": 0.01, "difference_%": 0.2}}, "structure": {"about": "In Å, with atoms counted from 0.", "cell": [[11.531, 0.0, 0.0], [-5.766, 9.986, 0.0], [0.0, 0.0, 24.8]], "symbols": ["Si", "Si", "Si", "Si", "Si", "Si", "Si", "Si", "Si", "Si", "Si", "Si", "Si", "Si", "Si", "Si", "Si", "Si", "H", "H", "H", "H", "H", "H", "H", "H", "H", "Si", "Si", "Si", "Si", "Si", "Si", "Si", "Si", "Si", "Si", "Si", "Si", "Si", "Si", "Si", "Si", "Si", "Si", "Si", "Si", "Si", "Si", "Si", "Si", "Si", "Si", "Si", "Si", "Si", "Si", "Si", "Si", "Si", "Si", "Si", "Si", "H", "H", "H", "Br", "Br", "Br", "Br", "Br", "Br"], "positions": [[1.922, 7.767, 3.496], [5.766, 1.11, 3.496], [3.844, 4.438, 3.496], [5.766, 7.767, 3.496], [9.609, 1.11, 3.496], [7.687, 4.438, 3.496], [-1.922, 7.767, 3.496], [1.922, 1.11, 3.496], [0.0, 4.438, 3.496], [0.0, 6.658, 4.28], [3.844, 0.0, 4.28], [1.922, 3.329, 4.28], [3.844, 6.658, 4.28], [7.687, 0.0, 4.28], [5.766, 3.329, 4.28], [-3.844, 6.658, 4.28], [0.0, 0.0, 4.28], [-1.922, 3.329, 4.28], [1.922, 7.767, 2.0], [5.766, 1.11, 2.0], [3.844, 4.438, 2.0], [5.766, 7.767, 2.0], [9.609, 1.11, 2.0], [7.687, 4.438, 2.0], [-1.922, 7.767, 2.0], [1.922, 1.11, 2.0], [0.0, 4.438, 2.0], [3.844, 6.658, 6.623], [7.685, 0.002, 6.633], [5.765, 3.33, 6.632], [-3.844, 6.658, 6.632], [-5.765, 9.987, 6.623], [-1.924, 3.331, 6.633], [-0.002, 6.659, 6.633], [3.843, 0.001, 6.632], [1.922, 3.329, 6.623], [1.922, 5.548, 7.404], [0.0, 8.877, 7.428], [3.841, 2.221, 7.413], [5.763, 5.55, 7.413], [3.844, 8.877, 7.404], [7.687, 2.22, 7.428], [-1.922, 5.549, 7.428], [-3.846, 8.878, 7.413], [0.001, 2.22, 7.404], [5.75, 5.557, 9.762], [3.858, 8.869, 9.754], [7.688, 2.219, 9.796], [-1.921, 5.548, 9.796], [-3.859, 8.886, 9.762], [0.014, 2.211, 9.754], [1.936, 5.54, 9.753], [0.001, 8.876, 9.796], [3.828, 2.228, 9.762], [3.846, 4.437, 10.554], [1.938, 7.758, 10.517], [5.746, 1.121, 10.53], [7.667, 4.45, 10.531], [5.768, 7.766, 10.554], [9.626, 1.1, 10.517], [0.017, 4.429, 10.517], [-1.942, 7.779, 10.53], [1.924, 1.108, 10.554], [3.838, 4.443, 12.044], [5.76, 7.771, 12.044], [1.916, 1.113, 12.044], [7.564, 4.512, 12.764], [5.642, 1.183, 12.764], [0.128, 4.366, 12.75], [-2.045, 7.84, 12.764], [2.05, 7.695, 12.75], [9.737, 1.038, 12.75]], "held_atoms": [0, 1, 2, 3, 4, 5, 6, 7, 8, 9, 10, 11, 12, 13, 14, 15, 16, 17, 18, 19, 20, 21, 22, 23, 24, 25, 26], "kicked_atoms": [56, 67], "direction_of_the_kick": [0, 0, 1], "moves_of_over_0.2_Å_by_the_end_of_the_trial_at_16.42_eV": {"Si 56": [0.02, -0.01, 3.96], "Br 67": [0.04, -0.03, 6.4]}}, "notes_on_the_results": {"doubts": ["A kick of 8.911 eV already tears Br off the Si, which stays. So the kick that the Si needs doesn't show how strongly it's held."]}, "run_times": ["r²SCAN relaxation in VASP (72 atoms): 199 s on 32 vCPUs (AMD EPYC).", "single point in VASP (r²SCAN), 7 runs (70 to 72 atoms): 61 to 617 s each on 32 vCPUs (AMD EPYC, Intel Xeon).", "single points of a free atom or molecule in VASP, in several spin states (r²SCAN), 4 runs (1 to 2 atoms): 33 to 92 s each on 16 vCPUs (AMD EPYC, Intel Xeon).", "a leg of a r²SCAN trajectory in VASP, 13 runs (72 atoms): 530 to 4,859 s each on 32 vCPUs (AMD EPYC, Intel Xeon).", "single points in VASP (r²SCAN, r²SCAN+rVV10, PBEsol, RPBE), 2 runs (70 to 72 atoms): 117 to 135 s each on 32 vCPUs (AMD EPYC, Intel Xeon).", "single points of a free atom or molecule in VASP, in several spin states (r²SCAN, r²SCAN+rVV10, PBEsol, RPBE) (2 atoms): 90 s on 16 vCPUs (AMD EPYC).", "r²SCAN single point in VASP, with Bader's charges by critic2 (72 atoms): 102 s on 32 vCPUs (AMD EPYC).", "single points in VASP (r²SCAN, HSE06), 2 runs (70 to 72 atoms): 892 to 1,056 s each on 32 vCPUs (AMD EPYC, Intel Xeon).", "single points of a free atom or molecule in VASP, in several spin states (r²SCAN, HSE06) (2 atoms): 83 s on 16 vCPUs (AMD EPYC)."]}